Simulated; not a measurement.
{"formula": "Zn2V2O7", "space_group": "C2/c", "property": "point defect", "of": {"defect": "Al on Zn's site"}, "method": {"name": "HSE06 supercell at one k-point, with the atoms held where r²SCAN left them after a search in PBEsol, and corrected for its size", "program": "VASP 6.6.1, with our DFT code for the band gap and the permittivities, and pydefect 0.10.1 for the correction", "known_error": "Twenty donors' levels were 0.13 eV from measured ones on average, but the eight deeper than 0.1 eV were 0.3 off and the worst 1.2."}, "notes": ["Charges from +1 to −1 were calculated, in a supercell of 88 atoms whose images lie 10.1 Å apart. There, at one mean-value k-point, away from Γ, VASP relaxed eight defect structures with PBEsol, and then, with r²SCAN, the best at each charge that the defect held. A relaxation stops, often at its first step in the second functional, once it is predicted to gain under 4 meV more in the first or 8 meV in the second, and that gain is counted. One that runs out of steps may have up to 50 meV left. The size correction (after Kumagai and Oba) uses a static permittivity of 8.7 to 10.6 by axis.", "Only the nearest neighbours are listed, so longer bonds may be left out.", "In such a compound of V, HSE06's gap may be too wide as well as too narrow, and the levels' depths err with it.", "The remaining notes are on the crystal's structure and ground state.", "In our tests on thirteen oxides of pentavalent V, the gap in r²SCAN was from 13% narrower than the measured one to 30% wider, and more often wider."], "caution": "Some of these results are doubtful; see the notes after them.", "structure": {"cell": {"a": 7.47, "b": 8.262, "c": 10.1, "beta": 111.62}, "sites": [["Zn", "8f", 0.1773, 0.0744, 0.4791], ["V", "8f", 0.2436, 0.255, 0.7936], ["O", "4e", 0, 0.6879, 0.25], ["O", "8f", 0.1108, 0.096, 0.105], ["O", "8f", 0.2156, 0.2703, 0.3618], ["O", "8f", 0.2169, 0.4163, 0.1143]], "relaxed_in": "r²SCAN", "starting_structure": "a calculated one from the Materials Project"}, "values": {"host_band_gap_eV": 4.04, "stable_charges": [1, 0], "further_charges_may_be_stable": true, "transition_levels": [{"charges": "+1/0", "above_valence_band_eV": 3.06, "below_conduction_band_eV": 0.98}]}, "ground_state": {"method": "r²SCAN", "program": "our DFT code", "energy_above_hull_meV_per_atom": 0, "magnetic_order": "none"}, "notes_on_the_results": {"notes": ["VASP then ran HSE06 on two of the defect's structures and on the perfect cell, with the atoms held. Those are the states that were stable in r²SCAN or might become so, and the hybrid hasn't tested any other charge. The valence-band top is the perfect cell's highest level, moved by r²SCAN's step from its k-point to the true top, and the gap of 4.0 eV is HSE06's by our DFT code.", "As the Fermi level rises through the gap, the defect's charge goes from +1 to 0. (+1/0) lies 3.06 eV above the valence-band top and 0.98 eV below the conduction-band bottom. No negative state was found to be stable in the gap (but no starting structure put a second electron into the first one's distortion).", "Counting from the valence-band top, the study from r²SCAN's energies, in the same gap, has (+1/0) at 3.21 eV. That study's energy at a charge of 0 isn't plain r²SCAN's, whose self-interaction tends to spread a carrier. The trapped electron's energy is taken from its orbital, as calculated in the same structure without that carrier.", "At a charge of +1, it has 5 O at 1.81 to 1.92 Å, where Zn had 5 O at 1.94 to 2.09 Å. At a charge of 0, with one unpaired electron and 81% of the atoms' spin on one V, it has 5 O at 1.78 to 1.93 Å, where Zn had 5 O at 1.94 to 2.09 Å.", "At a charge of 0, HSE06 leaves a force of 1.1 eV/Å, net of any in the perfect cell, on an atom, so that state might gain up to some tenths of an eV by relaxing. With self-interaction taken out, the study in r²SCAN traps an electron 0.83 eV from the conduction-band bottom, at a charge of 0. Methods can differ by half an eV or more on such a carrier, even on one structure.", "At a charge of −1 the extra electrons spread widely from each of the search's usual starting structures that settled in PBEsol, whose conduction band lies too low. So four distorted starting structures were relaxed again at a k-point where that band lies 0.11 eV higher. None gave a settled structure with those electrons localised in the gap. A DX centre isn't ruled out."]}, "run_times": {"this_property": ["Our DFT code, r²SCAN single point (22 atoms, 30 k-points): 11 s on 4 vCPUs (AMD EPYC).", "Our DFT code, HSE06 single point with band energies (22 atoms, 30 k-points, bands at 2 k-points): 1.9 min on 16 vCPUs (AMD EPYC).", "Our DFT code, r²SCAN single point with band energies (22 atoms, 75 k-points, bands at 4 k-points): 13 s on 4 vCPUs (AMD EPYC).", "Our DFT code, r²SCAN DFPT Γ-point phonons, permittivity and Born charges with their ground state (22 atoms, 48 k-points, further k-points of its own for the field's response): 45 s on 16 vCPUs (AMD EPYC).", "pydefect, finite-size charge corrections, 16 runs: 2 to 5 s each on 4 vCPUs, summing to 42 s.", "Its runs, timed or not, include those on the perfect crystal, and the semilocal search for the defect's structures."]}}